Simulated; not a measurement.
{"formula": "HgCd7Te8", "space_group": "F-43m", "property": "band gap's change with temperature", "method": {"name": "the non-adiabatic theory of Allen, Heine and Cardona, with r²SCAN's electrons and harmonic phonons from displaced atoms in a supercell, and a learned potential's thermal expansion", "program": "VASP 6.6.1, with our DFT code for the Born charges, the electronic permittivity and the expansion's effect on the gap; UPET 0.3.1 for the learned potentials; phonopy 4.13.0 to test the phonons; and our own scripts for the force constants, the longest polar waves, Fröhlich's estimate and the expansion", "known_error": "In our tests on tetrahedral group IV, III–V and II–VI semiconductors, 12 slopes near 300 K were typically 12% off measurement, mostly too gentle, and 15 zero-point shifts 40% off (most against the values in Miglio et al., arXiv:2011.12765), mostly too large in size, but other crystals may err far more: in LiH the method missed nearly all of the gap's measured fall from 0 to 300 K."}, "notes": ["Each shift, and each change of the cell, is from the static crystal, whose atoms are at rest. A band edge's shift is positive upward in energy. The edges' wave vectors are the ground state's, and a real or warm crystal may order its valleys otherwise. Excitons, spin–orbit coupling and the phonons' anharmonicity are left out.", "The thermal expansion is by the quasi-harmonic approximation to first order, in the learned potential PET-OMAD, on a structure that the potential relaxed and DFT didn't. Its strains are put on the cell that is given, and DFT gives their effect on the gap.", "Such potentials' expansions are typically 10 to 20% off measurement, and sometimes far more.", "The phonons were calculated in one supercell, of 64 atoms and with one wave vector for its electrons, and interpolated to a mesh of 8×8×8, with a correction for longer polar waves.", "The interpolation has the atoms' dipoles but not their quadrupoles, which overstates the piezoelectric coupling to sound, and can steepen the gap's fall by a few hundredths of a meV/K.", "With Te and Hg, spin–orbit coupling can change an edge and its shift.", "The vibrations are calculated without rVV10, in the cell that was relaxed with it.", "The real gap of some compounds of Hg widens with warming. If this is such a crystal, even the slope's sign may be wrong. After our tests, and with our DFT code, this method gave PbTe +0.03 meV/K in all and −0.08 at a fixed lattice, against a measured +0.3 to +0.5 (quoted in arXiv:1809.02643).", "Fröhlich's binding, αħω, is what the field of the polar phonons alone would give a carrier at its band edge, and is only for comparison. Its mass is the square of the mean of √m over directions and over the edge's bands, a polar phonon's energy from the edge.", "The gap at 300 K is the ground state's gap without spin–orbit coupling plus the shift, so it has that gap's error.", "The remaining notes are on the crystal's structure and ground state.", "Without spin–orbit coupling, a narrow gap in r²SCAN+rVV10 of a compound of Sb, Te, Hg or Tl can be too wide as well as too narrow.", "With spin–orbit coupling a gap in r²SCAN+rVV10 is usually too narrow, so it needn't be nearer the real one than the gap without."], "caution": "Some of these results are doubtful; see the notes after them.", "values": {"slope_at_300_K_meV_per_K": -0.21, "zero_point_shift_meV": -42, "shift_at_300_K_meV": -88, "change_from_0_to_300_K_meV": -46, "band_gap_at_300_K_in_r²SCAN+rVV10_eV": 0.78, "by_vibrations_at_a_fixed_lattice": {"slope_at_300_K_meV_per_K": -0.17, "zero_point_shift_meV": -34, "shift_at_300_K_meV": -75}, "by_thermal_expansion": {"slope_at_300_K_meV_per_K": -0.04, "zero_point_shift_meV": -8, "shift_at_300_K_meV": -14}, "valence_edge_at_a_fixed_lattice": {"slope_at_300_K_meV_per_K": 0.13, "zero_point_shift_meV": 21, "shift_at_300_K_meV": 50}, "conduction_edge_at_a_fixed_lattice": {"slope_at_300_K_meV_per_K": -0.05, "zero_point_shift_meV": -13, "shift_at_300_K_meV": -25}, "frohlich_coupling": {"hole": 0.76, "electron": 0.29}, "frohlich_binding_meV": {"hole": 13, "electron": 5}, "frohlich_mass_m_e": {"hole": 0.51, "electron": 0.076}, "mean_electronic_permittivity": 8.1, "mean_static_permittivity": 11.7, "mean_polar_phonon_meV": 18, "mean_phonon_meV": 12, "rms_displacement_along_one_axis_pm": {"Cd": {"0 K": 4.9, "300 K": 15.3}, "Te": {"0 K": 4.3, "300 K": 13.2}, "Hg": {"0 K": 4.7, "300 K": 18.2}}, "volume_change_in_a_learned_potential_percent": {"0 K": 0.29, "300 K": 0.5}}, "structure": {"cell": {"a": 13.037}, "sites": [["Hg", "4a", 0, 0, 0], ["Cd", "4b", 0.5, 0.5, 0.5], ["Cd", "24g", 0.0003, 0.25, 0.25], ["Te", "16e", 0.375, 0.375, 0.375], ["Te", "16e", 0.8747, 0.8747, 0.8747]], "relaxed_in": "r²SCAN+rVV10", "starting_structure": "an ordered model of a disordered alloy, made by putting other elements into a structure from the Materials Project or the Crystallography Open Database and relaxing it with the learned potential PET-OMat"}, "ground_state": {"method": "r²SCAN+rVV10", "program": "our DFT code", "energy_above_hull_meV_per_atom": 2, "band_gap_eV": 0.86, "band_gap_with_spin_orbit_eV": 0.61, "magnetic_order": "none"}, "notes_on_the_results": {"notes": ["A second learned potential, PET-MAD, gives its own expansion, likewise of a structure that it relaxed, which moves the gap by −8 meV at 0 K and −16 meV at 300 K, with a slope of −0.048 meV/K.", "Halving that mesh moves the shifts at 0 and 300 K by 18 and 8 meV, and the slope by 0.04 meV/K.", "Hg moves so far that anharmonicity, which is left out, probably matters at 300 K.", "In VASP's runs for the vibrations, the gap between the wave vectors of the ground state's edges is 0.88 eV before any shift.", "The remaining notes are on the crystal's structure and ground state.", "The ground state's band edges weren't searched for again with spin–orbit coupling, so its gap with that may be too wide."]}, "run_times": {"this_property": ["Our DFT code, r²SCAN single point (16 atoms, 4×4×4 k-mesh): 21 s on 4 vCPUs (AMD EPYC).", "Our DFT code, r²SCAN DFPT permittivity and Born charges with their ground state (16 atoms, 4×4×4 k-mesh, 4×4×4 k-mesh for the density and further k-points of its own for the field's response): 86 s on 16 vCPUs (AMD EPYC).", "The learned potential PET-OMAD, relaxation, and quasi-harmonic phonons in supercells (16-atom unit cell): 43 s on 4 vCPUs (Intel Xeon).", "Our DFT code, r²SCAN+rVV10 single point, 7 runs (16 atoms, 4×4×4 k-mesh): 13 to 14 s each on 4 vCPUs (AMD EPYC), summing to 94 s.", "Our DFT code, r²SCAN+rVV10 single point with band energies, 7 runs (16 atoms, 4×4×4 k-mesh, bands at 8 k-points): 13 to 25 s each on 4 vCPUs (AMD EPYC), summing to 2.1 min.", "The learned potential PET-MAD, relaxation, and quasi-harmonic phonons in supercells (16-atom unit cell): 69 s on 4 vCPUs (Intel Xeon)."]}}